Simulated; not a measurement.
{"formula": "TiCrGe", "space_group": "I4/mmm", "property": "Bader charges", "method": {"name": "r²SCAN, with Bader's analysis of the density", "program": "our DFT code", "known_error": "In our tests on over 100 crystals, our DFT code's and VASP's mean charges of an element differed by 0.01 e in the median, and by about 0.3 e at most, in perchlorates, where our DFT code's match a calculation with all the electrons."}, "notes": ["A Bader charge is not an oxidation state: in a salt it's usually smaller, and in an alloy it also counts how the atoms share the space.", "Our own script averages the atoms' charges, and gives any maximum of the density on a bond between two like atoms of a non-metal or metalloid to those atoms.", "Electrons between the atoms, as in an electride, count as an atom's unless the density has a maximum there.", "The remaining notes are on the crystal's structure and ground state.", "r²SCAN puts the magnetic metals Cr, Fe and Co too low in energy beside many of their compounds, so one that has been made can seem unstable, most of all where that element is among its competing phases.", "r²SCAN can give a metal moments that are too large, or that the real one lacks, and can choose the wrong order.", "r²SCAN's large moments on Cr made several metals' volumes over 5% too large in our tests."], "values": {"mean_charges_e": {"Ti": 1.28, "Cr": 0.33, "Ge": -1.61}, "mean_basin_volumes_Å3": {"Ti": 11.3, "Cr": 12.7, "Ge": 21.7}}, "structure": {"cell": {"a": 3.632, "c": 13.859}, "sites": [["Ti", "4e", 0, 0, 0.1776], ["Cr", "4c", 0, 0.5, 0], ["Ge", "4e", 0, 0, 0.3653]], "relaxed_in": "r²SCAN", "starting_structure": "a calculated one from the Alexandria database"}, "ground_state": {"method": "r²SCAN", "program": "our DFT code", "energy_above_hull_meV_per_atom": 2, "magnetic_order": "antiferromagnetic"}, "repeats": [{"of": "Bader's analysis", "report": ["The program critic2 divided VASP's r²SCAN density of our DFT code's structure among the atoms by Bader's method.", "Bader charges, in e, as each element's mean: Ti +1.25, Cr +0.30 and Ge −1.55."]}], "run_times": {"this_property": ["Our DFT code, r²SCAN single point with Bader charges (6 atoms, 1,125 k-points, spin-polarised): 23 s on 16 vCPUs (Intel Xeon)."]}}